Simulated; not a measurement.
{"formula": "Ba4MgAg", "space_group": "P4/mmm", "property": "relaxed structure and formation energy", "method": {"name": "r²SCAN", "program": "dft", "known_error": "On alloys and other crystals with few anions or none in our tests, it missed measured formation enthalpies by 0.05 eV per atom and volumes by 1.5% on average. Its competing phases and elements may have used any of our builds. Put on one zero, their energies agreed within 0.13 meV per atom in nine of ten, but about one magnetic run in fifty ended in another state."}, "notes": ["A learned potential took the relaxation's first steps, and DFT finished it. No distortion of lower symmetry was looked for, except any that an order of spins or orbitals brings, so the crystal may be unstable against one.", "The hull is built from a list of measured and predicted phases of these elements, in the same method. Most of those were relaxed by a learned potential and then loosely by DFT, which in a few left the potential's cell as it was.", "In our tests the cohesive energies of 22 transition metals missed by 0.4 eV per atom on average, and a compound carries its elements' errors in proportion.", "The states at the Fermi level are averaged over about 0.1 eV.", "A label such as Ba1 counts that element's sites, in the structure's order.", "The formation energy is relative to bcc Ba, hcp Mg and fcc Ag.", "Our list of phases has no other structure of this formula, so none was compared.", "r²SCAN can give a metal moments that are too large, or that the real one lacks, and can choose the wrong order."], "caution": "Some of these results are doubtful; see the notes after them.", "structure": {"cell": {"a": 4.221, "c": 15.978}, "sites": [["Ba", "2g", 0, 0, 0.3788], ["Ba", "2h", 0.5, 0.5, 0.1411], ["Mg", "1a", 0, 0, 0], ["Ag", "1d", 0.5, 0.5, 0.5]], "relaxed_in": "r²SCAN", "before_relaxation": {"source": "a calculated one from the Alexandria database", "space_group": "P4/mmm", "cell": {"a": 4.267, "c": 15.353}, "sites": [["Ba", "2g", 0, 0, 0.3739], ["Ba", "2h", 0.5, 0.5, 0.1434], ["Mg", "1a", 0, 0, 0], ["Ag", "1d", 0.5, 0.5, 0.5]]}}, "values": {"formation_energy_eV_per_atom": -0.101, "energy_above_hull_meV_per_atom": 12, "cohesive_energy_eV_per_atom": 2.22, "band_gap_eV": 0.0, "states_at_fermi_level_per_eV_per_atom": 0.86, "unenhanced_sommerfeld_coefficient_mJ_per_K2_per_mol_of_atoms": 2.03, "density_g_per_cm3": 3.98, "volume_Å3_per_atom": 47.44, "magnetic_order": "ferromagnetic", "kind_of_order_is_decided_in_this_method": false, "net_moment_μB_per_formula_unit": 0.83, "dimensions_of_bonding": 3, "is_polar": false, "nearest_neighbours_Å": {"Ba–Ag": 3.56, "Ba–Mg": 3.74}, "neighbours": {"Ba1": "4 Ag at 3.56 Å and 9 Ba (1 at 3.87, 4 at 4.22 and 4 at 4.83 Å)", "Ba2": "4 Mg at 3.74 Å and 9 Ba (4 at 4.22, 1 at 4.51 and 4 at 4.83 Å)", "Mg": "8 Ba at 3.74 Å", "Ag": "8 Ba at 3.56 Å [cube]"}, "lowest_mixture_of_other_formulas": [{"formula": "Ba", "share_of_atoms": 0.417}, {"formula": "BaAg", "space_group": "Pnma", "share_of_atoms": 0.333, "formation_energy_eV_per_atom": -0.267, "structure_is_from": "the Materials Project"}, {"formula": "BaMg2", "space_group": "P6_3/mmc", "share_of_atoms": 0.25, "formation_energy_eV_per_atom": -0.097, "structure_is_from": "the Materials Project"}], "energy_above_that_mixture_meV_per_atom": 12}, "notes_on_the_results": {"notes": ["The relaxed crystal is itself among the listed phases, one from Alexandria.", "The magnetic order is undecided, since no order with opposed spins was tried."]}, "run_times": {"relaxation_and_ground_state": ["The learned potential PET-MAD, first guess at the structure, which DFT may not use (6 atoms): 12 s on 4 vCPUs (AMD EPYC).", "r²SCAN single point, 4 runs (6 atoms): from 9 s (144 k-points, light settings) to 22 s (144 k-points, spin-polarised, light settings) on 4 vCPUs (AMD EPYC), summing to 68 s.", "r²SCAN relaxation, 4 runs (6 atoms): from 7 s (324 k-points, 4 steps) to 24 s (243 k-points, spin-polarised, 5 steps) on 16 vCPUs (AMD EPYC), summing to 63 s.", "r²SCAN single point with band energies (6 atoms, 288 k-points, bands at 102 k-points, spin-polarised): 21 s on 16 vCPUs (AMD EPYC).", "Together these used 28 vCPU-minutes."]}}